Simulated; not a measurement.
{"formula": "SrBi2O6", "space_group": "P-31m", "property": "surface energy and band edges", "of": {"face": "(0 0 0 1)", "termination": "half a plane of Sr, with 3 O at 1.52 Å beneath it as cut"}, "method": {"name": "r²SCAN on a slab, with HSE06 for the band edges that are marked so", "program": "dft", "known_error": "In our tests on ten faces, ionisation energies were on average 0.4 eV off in HSE06 and 0.8 in r²SCAN, and up to 1.1 and 1.7 too low (MgO), and seven faces' affinities 0.3 and 0.4 eV off on average, and up to 0.9 and 1.2; the surface energy is untested."}, "notes": ["The band edges are the crystal's own, and leave out the face's states in the gap.", "The cut leaves half of one plane on each side, and a face that ends in a whole plane can have very different values.", "The cut breaks 11.2 Sr–O (2.56 Å) bonds per nm², for the two new faces together.", "The slab is bare and stoichiometric. A learned potential (PET-OMat) chose its cut and starting positions, from which r²SCAN relaxed it, with its middle held. A reconstruction may have been missed.", "The values leave out spin–orbit coupling.", "The remaining notes are on the crystal's structure and ground state.", "The gap in r²SCAN is typically 20 to 30% too narrow, by our tests."], "caution": "The crystal's structure or ground state is in some doubt; see the notes after the results.", "structure": {"cell": {"a": 5.571, "c": 5.368}, "sites": [["Sr", "1a", 0, 0, 0], ["Bi", "2d", "1/3", "2/3", 0.5], ["O", "6k", 0.3707, 0, 0.283]], "relaxed_in": "r²SCAN", "starting_structure": "a measured one from the Crystallography Open Database", "slab": {"atoms": 72, "thickness_A": 21.5, "surface_cell": {"a": 5.57, "b": 9.65, "gamma": 90.0}}}, "values": {"surface_energy_J_per_m2": 0.74, "ionisation_energy_eV": 5.74, "electron_affinity_eV": 3.96, "ionisation_energy_hse06_eV": 6.58, "electron_affinity_hse06_eV": 3.82, "gap_at_face_eV": 1.64, "filled_surface_states_above_valence_top_eV": 0.13, "tensile_surface_stress_averaged_over_directions_N_per_m": -1.1, "outer_atoms_move_out_from_slab_middle_A": {"Sr": -0.52}}, "ground_state": {"method": "r²SCAN", "program": "dft", "energy_above_hull_meV_per_atom": 21, "magnetic_order": "none"}, "notes_on_the_results": {"notes": ["The remaining notes are on the crystal's structure and ground state.", "Learned potentials relaxed some other structures of this formula and put them higher, and DFT didn't calculate them, so one may still be lower."]}, "run_times": {"this_property": ["The learned potential PET-OMat, screening and relaxations of candidate slabs, 3 runs (at most 128 atoms): from 63 s (1 face) to 8.8 min (12 faces) on 16 vCPUs (AMD EPYC), summing to 11 min.", "r²SCAN relaxation in a fixed cell, 6 runs (cell with vacuum): from 32 s (27 atoms, 9 k-points, 5 steps) to 4.1 min (90 atoms, 6 k-points, 4 steps) on 16 vCPUs (AMD EPYC), summing to 11 min.", "r²SCAN single point, 8 runs (cell with vacuum): from 10 s (27 atoms, 12 k-points) to 93 s (72 atoms, 12 k-points) on 16 vCPUs, summing to 6.2 min.", "r²SCAN single point, 4 runs: from 5 s (9 atoms, 84 k-points) to 18 s (27 atoms, 6 k-points, cell with vacuum) on 4 vCPUs (AMD EPYC), summing to 42 s.", "r²SCAN single point with band energies, 3 runs (cell with vacuum): from 94 s (45 atoms, 12 k-points, bands at 29 k-points) to 8.0 min (90 atoms, 8 k-points, bands at 22 k-points) on 16 vCPUs (AMD EPYC), summing to 13 min.", "r²SCAN single point with band energies, 2 runs (9 atoms, bands at 1 k-point): 2 s (80 k-points) and 2 s (4×4×4 k-mesh) on 4 vCPUs (AMD EPYC).", "HSE06 single point with band energies (9 atoms, 80 k-points, bands at 1 k-point): 17 s on 16 vCPUs (AMD EPYC).", "HSE06 single point, 3 runs (6 k-points, cell with vacuum): from 3.1 min (27 atoms) to 18 min (54 atoms) on 16 vCPUs (AMD EPYC), summing to 32 min.", "Together these used 20 vCPU-hours.", "These runs were for 3 cuts of its faces together."]}}